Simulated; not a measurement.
{"formula": "TiTa", "space_group": "P4/nmm", "property": "orbital make-up of the electronic states", "method": {"name": "r²SCAN, with Löwdin's projections of the states", "program": "our DFT code", "known_error": "In our tests on 61 crystals, our DFT code and VASP agreed within 0.05 eV on a centre and 1 point on a share nine times in ten, but another choice of orbitals often changes a share by 10 to 60% of itself, and typically moves a centre by 0.1 eV, or by 0.3 for an early metal's d and 0.7 for a metal's p."}, "notes": ["Our DFT code projects the states on free atoms' orbitals, made orthogonal by Löwdin's method, and our own script averages over energy, so counts and shares are approximate.", "A shell's centre is the mean energy of the middle 80% of its filled states, over all its element's atoms, and its marks are the means around their 10% and 90% points. Its count includes its share of the bonds, so a formally empty shell has one too.", "Energies are from the Fermi level, and states are counted down to −17 eV. A shell may have gaps between its marks, so its centre is a mean and needn't be a level. Weight in a distant band can pull a mark far out, and the centre too.", "Densities of states are of both spins, and are converged to about 5%, except beside narrow peaks and in dips. Those at the Fermi level are averaged over about 0.1 eV, so beside a steep edge they take in its tail.", "The rest of the states lies in shells that aren't named, such as most elements' outer s, or in no orbital, as between the atoms. Most metals' empty p shells aren't projected on, so their neighbours' counts and shares take in part of that weight.", "These states are calculated without spin–orbit coupling, which would split Ta 5d.", "The remaining notes are on the crystal's structure and ground state.", "r²SCAN can give a metal moments that are too large, or that the real one lacks, and can choose the wrong order."], "caution": "The crystal's structure or ground state is in some doubt; see the notes after the results.", "values": {"filled_shells": {"Ti 3d": {"electrons_per_atom": 2.9, "centre_eV": -1.13, "lower_mark_eV": -2.8, "upper_mark_eV": -0.2}, "Ta 5d": {"electrons_per_atom": 4.1, "centre_eV": -1.7, "lower_mark_eV": -3.5, "upper_mark_eV": -0.4}}, "states_at_the_fermi_level_per_eV_per_atom": 1.25, "mean_states_per_eV_per_atom_in_ranges_from_the_fermi_level": {"−1.5 to 0 eV": 1.5, "−0.3 to 0 eV": 1.35, "0 to 0.3 eV": 1.28, "0 to 1.5 eV": 0.91}, "shares_at_the_fermi_level_percent": {"Ti 3d": 47, "Ta 5d": 36, "the rest": 17}, "states_at_the_fermi_level_per_eV_per_atom_of_its_element": {"Ti 3d": 1.16, "Ta 5d": 0.9}}, "structure": {"origin_choice": 2, "cell": {"a": 3.322, "c": 6.459}, "sites": [["Ti", "2c", 0.25, 0.25, 0.1293], ["Ta", "2c", 0.25, 0.25, 0.6216]], "relaxed_in": "r²SCAN", "starting_structure": "a calculated one from the Open Quantum Materials Database"}, "ground_state": {"method": "r²SCAN", "program": "our DFT code", "energy_above_hull_meV_per_atom": 76, "magnetic_order": "antiferromagnetic"}, "notes_on_the_results": {"notes": ["Within 1.5 eV of the Fermi level the density of states, per eV and atom and averaged over about 0.1 eV, is highest (1.83) at −1.20 eV. It stays above half of that from −1.38 to +0.97 eV. Within 1.5 eV of the Fermi level it is lowest (0.34) at +1.45 eV.", "The remaining notes are on the crystal's structure and ground state.", "Another structure of this formula, one from OQMD in space group P2_1/m, lies 19 meV per atom below the crystal.", "In its magnetic order, a distortion strains the crystal by up to 1.3%, which is averaged out in the structure that is given."]}, "run_times": {"this_property": ["Our DFT code, r²SCAN single point with density of states (8 atoms, 384 k-points, 1,960-point k-mesh for the density of states, spin-polarised): 79 s on 16 vCPUs (Intel Xeon)."]}}